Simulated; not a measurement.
{"step": "SiH3N(CH3)2* → N(CH3)2* + SiH3*", "covered_by": "N(CH3)2*, 5 in the cell, or 3.7 a nm²", "face": "C54-TiSi₂(111)", "about": "Part of a network of reactions for the thermal atomic layer deposition of TiSi2 on itself. The slab was cut from the crystal at rev-vdW-DF2's lattice (a = 4.805, b = 8.267, c = 8.541 Å), and is 6.9 Å thick, with its lowest 42% of atoms held and Si outermost. In rev-vdW-DF2 it had the lowest surface energy of 26 endings of 9 low-index faces that aren't polar, each in its smallest cell, at chemical potentials midway between those of the film's equilibria with its two neighbouring solids. In rev-vdW-DF2's tests of this slab with Cl, CO and an adatom, a finer k-mesh than the energies' moved an energy of adsorption by up to 0.01 eV (1.1%), a wider cell (where the site was the same) by 0.006 eV (0.5%), and more held layers by 0.04 eV (3.5%), where the percentages are of those energies' mean size. The film is taken to be this form of the crystal, though it may grow in another, or be amorphous.", "method": "Plane-wave PAW DFT in our DFT code. rev-vdW-DF2 made the structures and vibrations, from starts that learned potentials proposed, and r²SCAN+rVV10, optB88-vdW and RPBE are single points on those structures. optB88-vdW is close kin to rev-vdW-DF2, so their agreement shows little. RPBE has no dispersion, so it binds large fragments too weakly, to the slab and to each other. A star marks what is adsorbed. Energies are electronic, with no zero-point energy unless they say so. PET-MAD ran with D3 dispersion. The slab is Ti24Si48, with its lowest 30 atoms held, in a cell of 1.36 nm² by 25 Å, with a dipole correction. Its k-mesh is 2×2 shifted for structures and 3×3 for energies, which are extrapolated from a Gaussian smearing of 0.2 eV. Each energy had a search for lower electronic states. rev-vdW-DF2's also tested for a magnet, and the other methods have spin only where it found one. In a bond or a structure the slab's atoms are marked (s) and the layer's (l), and z is from the slab's highest atom under the layer alone. Atoms count as bonded within 1.22 times the sum of their covalent radii plus 0.1 Å, and hollows of different stacking aren't told apart. Wavenumbers are with the slab held still, so by the reduced mass the stretch of a bond to one of its atoms is too low, by up to about half where that atom is much the lighter. The layer is held still too, so the stretch of a heavy atom's bond to one of its light atoms can be several times too low. The layer's copies are spectators, and whatever the equation names is added to them. Every structure has that same count, which stay whole on the slab but are arranged anew, and its energy is taken against the layer alone, as its own search arranged it, which needn't be the lowest way. What is added can squeeze the spectators into the rest of a small cell, which can cost more than on a wide face at this coverage. Only a metal atom that is added, bare or in a complex, may bond to spectators, and not if one of its ligands is their like. Any other bond to one counts as another species, and so as another step. Whether such a layer would form, or last at a process's temperature, isn't tested here. Each reactant and product is at its lowest found, in a cell of its own with the whole layer. But SiH3N(CH3)2* was sought by landing the free molecule, so a lower form may lie behind a barrier. A path may pass through such a form, and the values still count from the given one.", "the_layer_alone_in_rev-vdW-DF2": {"copies_by_their_bonds": {"N to 1 Si and 1 Ti": 3, "N to 1 Si": 2}}, "search": "The learned potential PET-MAD began 18 scans and 40 guesses with the bonds half made, tried tops in 64 further arrangements of the spectators, and refined the lowest. DFT tried 3 of its lowest paths, and a lower one may exist. Moves between sites, of the spectators too, are taken to be faster than the step.", "known_errors": ["Against 15 barriers of small molecules on Ru, Rh, Ir and NiAl, derived from measurements (three are those of functionals that match molecular beams, one of them RPBE), the mean absolute error was 0.41 eV (46% of the mean size) in rev-vdW-DF2, 0.50 (55%) in r²SCAN+rVV10, 0.35 (39%) in optB88-vdW and 0.16 (18%) in RPBE. On average rev-vdW-DF2 put the 7 from the gas 0.56 eV (77%) too low, the 5 splittings on the surface 0.29 eV (31%) too low and the 3 recombinations 0.28 eV (22%) too high. In rev-vdW-DF2, 29 differences between them of over 0.2 eV (0.87 on average) were 58% off, and 86% had the right sign. So rev-vdW-DF2 missed our pass mark (0.2 eV and 25%, with differences under 50% off and 85% right in sign). RPBE met it. Trends between faces are barely tested. No measured case had a halogen, a precursor or a large ligand, or was on Mo or a silicide.", "That check is of clean faces. Among spectators only two values were checked, water's binding among O on Ru and CO's barrier to burning among O on Rh (with 0.44 of a layer, against the measured 0.5), and the mean absolute error was 0.18 eV (20% of the mean size) in rev-vdW-DF2, 0.33 (37%) in r²SCAN+rVV10, 0.18 (21%) in optB88-vdW and 0.27 (30%) in RPBE. These are too few for a pass.", "A lower arrangement may exist. A fragment that is no step's reactant has seldom had such a start.", "Of 161 random states and tops on covered faces, a search twice as long from another seed found one lower by over 0.1 eV for 29 (18%), by 1.12 eV at most, and only a higher one for 25. It found one for 1 of the 2 that had none.", "In 14 random cases with no spin in the narrower cells, VASP's r²SCAN+rVV10 gave the saddles' heights over their two ends within 0.008 eV of this program's on average (1.0% of their mean size), and 0.04 eV at worst."], "outcome": "On the lowest proposed path DFT found no saddle, and its start relaxed straight to the products. The top is no stationary point: DFT relaxed it with its reacting coordinates held where PET-MAD's path was highest, and with springs on any other bond within the adsorbate that was about to part.", "top_above_the_reactants_eV": {"covered": {"rev-vdW-DF2": 1.11, "r²SCAN+rVV10": 1.16, "optB88-vdW": 1.11, "RPBE": 1.89, "range": "0.78 eV, 59% of their mean size (0.05 eV without RPBE)"}}, "top_above_the_free_molecule_eV": {"covered": {"rev-vdW-DF2": 0.7, "r²SCAN+rVV10": 0.73, "optB88-vdW": 0.57, "RPBE": 2.15, "range": "1.58 eV, 152% of their mean size (0.16 eV without RPBE)", "signs": "agree"}}, "rates": {"about": "By transition-state theory, at kT/h over the highest in free energy of the top and the two sides, with no tunnelling, diffusion or count of equivalent paths. Where two fragments meet, a constant is per site, and is to be multiplied by both coverages. The adsorbate's atoms vibrate harmonically on a rigid slab, with imaginary modes and those under 50 cm⁻¹ raised to that, which understates the entropy of what is loosely bound. They leave out the layer's own vibrations and the entropy of its arrangements. The products apart have no energy here, so no rise to them is counted.", "°C": [200, 300, 400], "forward": {"rev-vdW-DF2_zero_point_change_to_the_top_eV": 0.01, "rev-vdW-DF2_prefactor_over_the_top_at_300_°C_per_s": "9.7e+09", "log10_rate_constant_per_s": {"rev-vdW-DF2": [-1.8, 0.2, 1.6], "r²SCAN+rVV10": [-2.3, -0.2, 1.2], "optB88-vdW": [-1.9, 0.1, 1.5], "RPBE": [-10.1, -6.7, -4.2], "range": [8.3, 6.9, 5.8], "range_without_RPBE": [0.5, 0.4, 0.4]}}, "from_the_gas": {"about": "Of an ideal gas that is trapped at every collision, and then either leaves or takes this step, on 15 sites a nm². It assumes a free way to where the path begins, which may be a ready hole in the layer, so the real chance may be orders of magnitude lower.", "collisions_per_site_and_s_at_10_Pa": [9300.0, 8500.0, 7800.0], "log10_chance_per_collision_if_the_way_in_is_free": {"rev-vdW-DF2": [-14.4, -12.9, -11.9], "r²SCAN+rVV10": [-14.7, -13.1, -12.0], "optB88-vdW": [-12.9, -11.7, -10.8], "RPBE": [-29.8, -25.6, -22.7], "range": [16.9, 13.9, 11.9], "range_without_RPBE": [1.8, 1.4, 1.2]}}}, "in_rev-vdW-DF2": {"apart": {"SiH3N(CH3)2*": "it lies clear of the slab", "SiH3*": "Si to 1 Si and 1 Ti; H to 1 Ti"}, "along_the_path": {"top": {"eV_against_the_top_on_the_structures_mesh": 0.0, "parting_N5–Si10_Å": 2.34, "bonded": "N to 1 Si; Si to 1 Si and 1 Ti; H to 1 Ti"}, "after": {"eV_against_the_top_on_the_structures_mesh": -0.1, "parting_N5–Si10_Å": 3.17, "bonded": "N to 1 Si; Si to 1 Si and 1 Ti; H to 1 Ti"}}, "at_the_top": {"bonds_to_the_slab_Å": {"N5–Si(s)": [1.84], "Si10–Si(s)": [2.35], "Si10–Ti(s)": [2.93], "H12–Ti(s)": [1.91]}, "own_bonds_Å": {"C1–N5": 1.46, "N5–C6": 1.46, "N5–Si10": 2.34, "Si10–H11": 1.49, "Si10–H12": 1.64, "Si10–H13": 1.49}, "bader_charge_e": -0.82, "bader_charges_e": {"C1": 0.31, "N5": -1.39, "C6": 0.31, "Si10": 1.82}, "work_function_eV": {"the_layer_alone": 3.29, "with_it": 3.4}, "wavenumbers_cm-1": "35i 106 123 140 196 211 249 282 308 314 356 394 498 566 740 862 880 924 1043 1073 1127 1153 1221 1225 1384 1410 1417 1432 1436 1454 1459 2141 2183 2887 2893 2942 2945 3007 3022", "to_the_nearest_spectators_Å": ["H8–H(l) 2.14", "H11–H(l) 2.19", "H3–N(l) 2.28"], "structure_Å": "C1 0.00 0.00 2.44; H2 0.98 -0.41 2.73; H3 -0.56 -0.76 1.89; H4 -0.55 0.26 3.37; N5 0.15 1.18 1.59; C6 0.93 2.22 2.26; H7 1.92 1.84 2.57; H8 1.07 3.07 1.58; H9 0.39 2.57 3.17; Si10 -1.98 1.99 1.07; H11 -2.43 1.07 2.16; H12 -3.50 2.52 0.75; H13 -1.42 3.26 1.60; Si(s) 0.51 0.91 -0.20; Ti(s) -3.80 2.62 -1.14; Si(s) -1.82 1.00 -1.06; H(l) 1.00 5.14 2.08; H(l) -4.43 0.23 2.44; N(l) -1.91 -2.52 1.35"}}, "notes": ["SiH3N(CH3)2* is bound differently on the clean face (N to 1 Si; Si to 1 Si and 1 Ti; H to 1 Ti), so the two faces' values are of unlike states.", "The clean face's top is no saddle.", "In RPBE the reactant lies above the free molecule at this structure, so barriers and rates from that state mean little there."], "doubts": ["Some of these results are doubtful; see the notes after them."], "notes_on_the_results": {"doubts": ["In rev-vdW-DF2 1 of 5 starts of SiH3N(CH3)2* didn't stay as they were. The lowest of those bonded to a spectator, or changed or pushed off one, 0.36 eV above the given state.", "On PET-MAD 9 of 56 starts of SiH3N(CH3)2* broke up, so it may split where it reaches the slab, as most of those starts put it in a ready hole in the layer. Its state is only the lowest that stayed whole.", "In rev-vdW-DF2 1 of 5 starts of SiH3N(CH3)2* on the clean face didn't stay as they were. The lowest of those became SiH2N(CH3)2* + H*, 0.27 eV above the given state, which may be short-lived.", "Another path has a saddle in rev-vdW-DF2, at +0.26 eV from this top."]}, "run_times": ["a search for a fragment's layers with the learned potential PET-MAD (180 atoms): 5,243 s on 16 vCPUs (AMD EPYC).", "anneals by molecular dynamics, and relaxations with a learned potential, and not DFT (117 atoms): 127 s on one shared H100.", "relaxations with a learned potential, and not DFT (117 atoms): 2 s on one shared H100.", "rev-vdW-DF2 relaxation of a slab in our DFT code, 5 runs (117 atoms): 136 to 342 s each on 16 vCPUs (AMD EPYC).", "rev-vdW-DF2 single point on a slab in our DFT code, with a search for lower electronic states, 3 runs (117 to 130 atoms): 78 to 251 s each on 16 vCPUs (AMD EPYC, Intel Xeon).", "a search for a fragment's poses with the learned potential PET-MAD (85 atoms): 1,448 s on 16 vCPUs (AMD EPYC).", "a search for a step's saddles with the learned potential PET-MAD, 2 runs (85 to 130 atoms): 876 to 3,456 s each on 16 vCPUs (AMD EPYC, Intel Xeon).", "a search for a fragment's poses among spectators with the learned potential PET-MAD (130 atoms): 1,980 s on 16 vCPUs (Intel Xeon).", "rev-vdW-DF2 search for a saddle and its ends in our DFT code, with the learned potential PET-MAD choosing the steps (130 atoms): 1,140 s on 16 vCPUs (AMD EPYC).", "r²SCAN+rVV10 single point on a slab in our DFT code, with a search for lower electronic states, 2 runs (117 to 130 atoms): 154 to 179 s each on 16 vCPUs (AMD EPYC).", "optB88-vdW single point on a slab in our DFT code, with a search for lower electronic states, 2 runs (117 to 130 atoms): 45 to 63 s each on 16 vCPUs (AMD EPYC).", "RPBE single point on a slab in our DFT code, with a search for lower electronic states, 2 runs (117 to 130 atoms): 44 to 45 s each on 16 vCPUs (AMD EPYC).", "rev-vdW-DF2 force constants of an adsorbate by finite differences in our DFT code, 3 runs (130 atoms): 307 to 667 s each on 16 vCPUs (AMD EPYC, Intel Xeon)."]}